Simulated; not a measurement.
{"formula": "Fe4O3F5", "space_group": "Cmcm", "property": "refractive index and optical absorption", "method": {"name": "r²SCAN+U by independent particles, moved to HSE06's gap, without excitons, local fields, phonons or spin–orbit coupling", "program": "dft", "known_error": "We have no test on magnets, and in our tests on 54 other crystals with direct gaps over 1.2 eV, it missed the refractive index measured below the gap by 3% on average."}, "notes": ["In a magnet one shift for all transitions is crude, and those within an ion's own shell, which colour many such crystals, are missing.", "The onsets share the error of HSE06's gap. In our tests on 44 magnetic insulators of 3d metals, HSE06 missed the measured gap, mostly an edge of absorption, by 0.7 eV on average, and was usually too wide.", "Coordinates of k are in the reciprocal axes of the conventional cell.", "The remaining notes are on the crystal's structure and ground state.", "In our tests on five chlorides and bromides, the gap in r²SCAN with a U was up to 1.5 eV too narrow. We have tested no fluoride, whose gap may be several eV too narrow.", "r²SCAN+U can choose the wrong magnetic order, or give one to a crystal that really has none."], "caution": "Some of these results are doubtful; see the notes after them.", "structure": {"cell": {"a": 6.929, "b": 6.402, "c": 12.182}, "sites": [["Fe", "4a", 0, 0, 0], ["Fe", "4c", 0, 0.0298, 0.25], ["Fe", "8f", 0, 0.4894, 0.1183], ["O", "4c", 0, 0.3257, 0.25], ["O", "8f", 0, 0.296, 0.5026], ["F", "4c", 0, 0.7162, 0.25], ["F", "16h", 0.2037, 0.005, 0.1201]], "relaxed_in": "r²SCAN+U (U = 2.5 eV on Fe)", "starting_structure": "a calculated one from the Materials Project"}, "values": {"refractive_index_at_long_wavelengths": 2.01, "electronic_permittivity": 4.03, "refractive_index_at_589_nm": 2.0, "refractive_index_at_589_nm_by_polarisation": {"along a": 1.79, "along b": 2.25, "along c": 1.92}, "birefringence_at_long_wavelengths": 0.412, "birefringence_at_589_nm": 0.462, "abbe_number": null, "onset_of_direct_absorption_at_1_per_μm_eV": 1.61, "onset_above_band_gap_eV": 0.04, "onset_of_direct_absorption_at_10_per_μm_eV": 1.62, "direct_absorption_at_589_nm_per_μm": 0.22, "efficiency_of_an_ideal_solar_cell_0.5_μm_thick_by_direct_absorption_percent": 14.2}, "ground_state": {"method": "r²SCAN+U", "program": "dft", "energy_above_hull_meV_per_atom": 38, "magnetic_order": "ferrimagnetic"}, "notes_on_the_results": {"notes": ["Every transition is moved up by 0.52 eV, which makes the least direct gap 1.61 eV, as in HSE06. The band gap in HSE06 is 1.57 eV, and without phonons nothing is absorbed between the two.", "The transition across r²SCAN+U's least direct gap, at the zone-boundary point k = (1, 0, 0), is weak: its Kane energy 2|p|²/m is 0.07 eV, as a mean over polarisations (0.00 along a, 0.00 along b and 0.21 along c). The first transition at that point whose mean Kane energy is 1 eV or more lies 2.75 eV higher. But absorption is strong just above that gap, so the transition across the least direct gap doesn't describe the edge.", "Some polarisation reaches 1 per μm at 1.61 eV, and each has done so by 2.76 eV. But they don't all reach it at once until 2.99 eV. By axis, it is first reached at 2.53 eV along a, 2.75 eV along b and 1.61 eV along c.", "Up to 9 eV, the mean ε₂, smoothed by 0.1 eV, has peaks of 4.4 at 4.1 eV and 3.1 at 6.7 eV.", "Light of 589 nm lies above the direct gap, so the index there is the real part of a complex one, which we haven't tested and which can change fast with the wavelength. The mean index rises by 0.2912 from 656 to 486 nm, for an Abbe number of 3.4, which doesn't count, since the crystal absorbs at or near those wavelengths.", "Sunlight (AM1.5G) offers 26.4 mA/cm² above the band gap of 1.57 eV, of which a film 500 nm thick on a mirror, with no reflection at its front, absorbs 12.2. With only the radiative loss of a perfect absorber with that gap, a film's efficiency would be 14.2%."]}, "run_times": {"this_property": ["HSE06 single point with band energies (24 atoms, 30 k-points, bands at 6 k-points, spin-polarised): 67 s on 16 vCPUs (Intel Xeon).", "r²SCAN+U single point with independent-particle optics (24 atoms, 144 k-points, 221 bands, k·p interpolation between the k-points, spin-polarised): 1.7 min on 16 vCPUs (AMD EPYC).", "r²SCAN+U single point with independent-particle optics (24 atoms, 144 k-points, 1 k-point for the optics, 70 empty bands, spin-polarised): 64 s on 16 vCPUs (AMD EPYC).", "Together these used 62 vCPU-minutes."]}}